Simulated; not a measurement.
{"formula": "K2Na3SiP3", "space_group": "Pnma", "property": "Bader charges", "method": {"name": "r²SCAN+rVV10, with Bader's analysis of the density", "program": "our DFT code", "known_error": "In our tests on over 100 crystals, our DFT code's and VASP's mean charges of an element differed by 0.01 e in the median, and by about 0.3 e at most, in perchlorates, where our DFT code's match a calculation with all the electrons."}, "notes": ["Sites are numbered by element in the order of the structure's list, and are given only where an element's atoms differ by 0.05 e or more.", "A Bader charge is not an oxidation state: in a salt it's usually smaller, and in an alloy it also counts how the atoms share the space.", "Our own script averages the atoms' charges, and gives any maximum of the density on a bond between two like atoms of a non-metal or metalloid to those atoms."], "caution": "The crystal's structure or ground state is in some doubt; see the notes after the results.", "structure": {"cell": {"a": 14.48, "b": 4.707, "c": 13.172}, "sites": [["K", "4c", 0.0104, 0.25, 0.1401], ["K", "4c", 0.3038, 0.25, 0.5582], ["Na", "4c", 0.059, 0.25, 0.4291], ["Na", "4c", 0.0868, 0.25, 0.6795], ["Na", "4c", 0.2568, 0.25, 0.2664], ["Si", "4c", 0.2967, 0.25, 0.9143], ["P", "4c", 0.1477, 0.25, 0.8918], ["P", "4c", 0.3573, 0.25, 0.0664], ["P", "4c", 0.3889, 0.25, 0.7847]], "relaxed_in": "r²SCAN+rVV10", "starting_structure": "a measured one from the Crystallography Open Database"}, "values": {"mean_charges_e": {"K": 0.76, "Na": 0.81, "Si": 1.75, "P": -1.9}, "charges_of_unlike_sites_e": {"P1": -1.86, "P2": -1.94, "P3": -1.9}, "mean_basin_volumes_Å3": {"K": 22.9, "Na": 10.4, "Si": 13.1, "P": 44.8}}, "ground_state": {"method": "r²SCAN+rVV10", "program": "our DFT code", "energy_above_hull_meV_per_atom": 0, "magnetic_order": "none"}, "notes_on_the_results": {"notes": ["The remaining notes are on the crystal's structure and ground state.", "At its size, the gap in r²SCAN+rVV10 is typically 20 to 40% too narrow, by our tests, and can be under half the real one."]}, "run_times": {"this_property": ["Our DFT code, r²SCAN+rVV10 single point with Bader charges (36 atoms, 60 k-points): 33 s on 16 vCPUs (AMD EPYC)."]}}